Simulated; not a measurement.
{"formula": "BiB3O6", "space_group": "P2_1/c", "property": "point defect", "of": {"defect": "O vacancy", "site": ["O", "4e", 0.1929, 0.5296, 0.3215]}, "method": {"name": "DD-RSH-CAM supercell at one k-point, with the atoms held where r²SCAN left them after a search in PBEsol, and corrected for its size", "program": "VASP 6.6.1, with our DFT code for the band gap and the permittivities, and pydefect 0.10.1 for the correction", "known_error": "Seven anion vacancies' levels were 0.2 eV from measured ones on average."}, "notes": ["In our tests on nine oxides of Zn, Cd or main-group metals, DD-RSH-CAM's gap was always wider than the measured one, by 0.7 eV on average. So this gap may be too wide, and levels may lie nearer one edge or both than is given.", "The remaining notes are on the crystal's structure and ground state.", "With spin–orbit coupling a gap in r²SCAN is usually too narrow, so it needn't be nearer the real one than the gap without."], "caution": "Some of these results are doubtful; see the notes after them.", "structure": {"cell": {"a": 4.263, "b": 11.713, "c": 7.278, "beta": 91.02}, "sites": [["Bi", "4e", 0.1609, 0.1149, 0.3695], ["B", "4e", 0.2, 0.0926, 0.8687], ["B", "4e", 0.3105, 0.6253, 0.4348], ["B", "4e", 0.319, 0.6614, 0.7941], ["O", "4e", 0.1481, 0.6266, 0.6173], ["O", "4e", 0.1929, 0.5296, 0.3215], ["O", "4e", 0.2117, 0.7223, 0.3246], ["O", "4e", 0.2288, 0.5795, 0.9389], ["O", "4e", 0.3441, 0.1581, 0.7258], ["O", "4e", 0.3559, 0.1162, 0.0411]], "relaxed_in": "r²SCAN", "starting_structure": "a calculated one from the Materials Project"}, "values": {"host_band_gap_eV": 6.06, "stable_charges": [2, 0], "further_charges_may_be_stable": true, "transition_levels": [{"charges": "+2/0", "above_valence_band_eV": 4.46, "below_conduction_band_eV": 1.6}]}, "ground_state": {"method": "r²SCAN", "program": "our DFT code", "energy_above_hull_meV_per_atom": 0, "magnetic_order": "none"}, "notes_on_the_results": {"notes": ["Charges from +2 to 0 were calculated, in a supercell of 120 atoms whose images lie 8.5 Å apart. There, at one mean-value k-point, away from Γ, VASP relaxed nine defect structures with PBEsol, and then, with r²SCAN, the best at each charge that the defect held. A relaxation stops, often at its first step in the second functional, once it is predicted to gain under 4 meV more in the first or 8 meV in the second, and that gain is counted. One that runs out of steps may have up to 50 meV left. The size correction (after Kumagai and Oba) uses a static permittivity of 11 to 26 by axis. Of three sites it is on the one that is lowest at a charge of +2, by 0.28 and 0.52 eV in PBEsol. Its other charges were started only there, and on another site its levels may differ. Of the six sites that O has, only three were calculated.", "VASP then ran DD-RSH-CAM on three of the defect's structures and on the perfect cell, with the atoms held. Those are the states that were stable in r²SCAN or might become so, and the hybrid hasn't tested any other charge. The valence-band top is the perfect cell's highest level, moved by r²SCAN's step from its k-point to the true top, and the gap of 6.1 eV is DD-RSH-CAM's by our DFT code. These values leave out spin–orbit coupling, which narrows the ground state's gap by 0.54 eV. DD-RSH-CAM's share of exact exchange falls from 100% at short range to 25% at long range, which is the inverse of the crystal's electronic permittivity, and is half way between at 0.3 Å.", "As the Fermi level rises through the gap, the defect's charge goes from +2 to 0. (+2/0) lies 4.46 eV above the valence-band top and 1.60 eV below the conduction-band bottom. It takes more than one electron at once, but there the charge +1 lies 0.06 eV higher, so near that a negative U isn't shown. No negative state was found to be stable in the gap.", "Counting from the valence-band top, the study from r²SCAN's energies, in HSE06's gap of 4.9 eV, has (+2/0) at 3.67 eV. That puts (+2/0) 1.26 eV below HSE06's conduction-band bottom.", "At a charge of +2, its 2 nearest B (at first 1.47 Å away) move about 0.4 Å outwards. At a charge of 0, its 2 nearest B (at first 1.47 Å away) move by 0.1 to 0.3 Å outwards.", "No run was made at a negative charge, since the search stops where PBEsol shows no level of the defect's own for more electrons, so such a state isn't ruled out.", "Another form of this crystal is 4 meV per atom lower, so this one may be unstable to a distortion that this supercell can't hold.", "The remaining notes are on the crystal's structure and ground state.", "Without spin–orbit coupling, a wide gap in r²SCAN of an oxide of Bi is typically within about 10% of the measured edge of absorption."]}, "run_times": {"this_property": ["Our DFT code, r²SCAN DFPT permittivity and Born charges with their ground state (40 atoms, 24 k-points, further k-points of its own for the field's response): 27 s on 16 vCPUs (AMD EPYC).", "Our DFT code, RPA@r²SCAN dielectric matrix at one q-point with its ground state (40 atoms, 2 k-points, 1,516 empty bands, 150 eV screening cutoff): 54 s on 16 vCPUs (AMD EPYC).", "Our DFT code, DD-RSH-CAM single point (40 atoms, 20 k-points): 2.1 min on 16 vCPUs (AMD EPYC).", "Our DFT code, DD-RSH-CAM's screened stand-in single point with band energies (40 atoms, 20 k-points, bands at 4 k-points): 3.9 min on 16 vCPUs (AMD EPYC).", "Our DFT code, r²SCAN single point (40 atoms, 24 k-points): 19 s on 4 vCPUs (AMD EPYC).", "Our DFT code, HSE06 single point with band energies (40 atoms, 20 k-points, bands at 4 k-points): 2.9 min on 16 vCPUs (AMD EPYC).", "Our DFT code, r²SCAN single point with band energies (40 atoms, 56 k-points, bands at 4 k-points): 15 s on 16 vCPUs (AMD EPYC).", "Our DFT code, r²SCAN DFPT Γ-point phonons, permittivity and Born charges with their ground state (40 atoms, 24 k-points, further k-points of its own for the field's response): 87 s on 16 vCPUs (AMD EPYC).", "pydefect, finite-size charge corrections, 10 runs: 2 to 4 s each on 4 vCPUs, summing to 27 s.", "Its runs, timed or not, include those on the perfect crystal, and the semilocal search for the defect's structures."]}}